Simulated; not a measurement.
{"formula": "AgMn(PO4)2", "space_group": "C2/m", "property": "dielectric response", "method": {"name": "r²SCAN+U (U = 1.7 eV on Mn) finite displacements for the vibrations and the Born charges, by forces and Berry phases, and HSE06 perturbation theory for the electronic permittivity, at 0 K, in its magnetic order", "program": "dft", "known_error": "In our tests of this method on magnetic insulators in which HSE06 gave a value, most of them with a U, the electronic permittivity was typically 5% from the measured one (12 crystals, whose mean errors reached 10%), and the static one typically 7% (15, many measured at room temperature, whose mean errors reached 21%), but no tested crystal had a moment on a 4d or 5d metal."}, "notes": ["Perturbation theory here doesn't take r²SCAN with spin, so the electronic permittivity is HSE06's, on the same structure.", "The indices and the reflectance, at normal incidence, hold well below the gap and above the vibrations, and the polarisability is by Clausius and Mossotti's relation. A single permittivity is a mean over directions, and the single index and the reflectance follow from the mean electronic permittivity. The principal indices are listed lowest first, and the birefringence is their spread.", "Tensors have x along a and y in the plane of a and b, and a Born tensor is that of the atom at its site's listed position, with a row for each direction of the field. An element's sites are numbered in the structure's order.", "The listed frequencies are harmonic, at Γ and transverse, with each degenerate set given once. Stability away from Γ wasn't calculated.", "The remaining notes are on the crystal's structure and ground state.", "r²SCAN+U can choose the wrong magnetic order, or give one to a crystal that really has none."], "caution": "Some of these results are doubtful; see the notes after them.", "structure": {"cell": {"a": 7.857, "b": 5.169, "c": 6.829, "beta": 93.26}, "sites": [["Ag", "2a", 0, 0, 0], ["Mn", "2c", 0, 0, 0.5], ["P", "4i", 0.3451, 0, 0.2826], ["O", "4i", 0.2299, 0, 0.4546], ["O", "4i", 0.2585, 0, 0.0793], ["O", "8j", 0.0374, 0.2556, 0.7007]], "relaxed_in": "r²SCAN+U (U = 1.7 eV on Mn)", "starting_structure": "a calculated one, made by putting other elements into a structure from the Materials Project or the Crystallography Open Database and relaxing it with the learned potential PET-OMat"}, "values": {"static_permittivity": 9.97, "electronic_permittivity": 4.54, "ionic_permittivity": 5.43, "refractive_index": 2.13, "principal_refractive_indices": [2.002, 2.032, 2.341], "birefringence": 0.339, "reflectance_below_the_gap": 0.13, "electronic_polarisability_Å3_per_formula_unit": 17.9, "static_permittivity_tensor": [[8.98, 0, 1.64], [0, 11.5, 0], [1.64, 0, 9.45]], "electronic_permittivity_tensor": [[4.8, 0, 0.73], [0, 4.13, 0], [0.73, 0, 4.69]], "born_charges_e": [{"site": "Ag", "mean": 2.4, "tensor": [[2.6, 0, 0.4], [0, 1.31, 0], [0.85, 0, 3.28]]}, {"site": "Mn", "mean": 4.28, "tensor": [[4.59, 0, 0.96], [0, 4.27, 0], [-0.9, 0, 3.97]]}, {"site": "P", "mean": 4.99, "tensor": [[5.26, 0, 0.26], [0, 5.63, 0], [0.8, 0, 4.1]]}, {"site": "O1", "mean": -2.02, "tensor": [[-3.37, 0, 1.24], [0, -0.97, 0], [1.03, 0, -1.74]]}, {"site": "O2", "mean": -1.98, "tensor": [[-2.31, 0, -1.45], [0, -1.1, 0], [-1.29, 0, -2.53]]}, {"site": "O3", "mean": -2.16, "tensor": [[-1.59, -1.36, -0.37], [-1.11, -3.18, -0.61], [-0.26, -0.98, -1.73]]}], "infrared_active_frequencies_cm-1": [71, 147, 150, 177, 240, 323, 332, 352, 447, 470, 475, 521, 537, 657, 867, 922, 1012, 1053], "permittivity_that_each_adds": [0.44, 0.07, 0.11, 0.72, 0.02, 0.01, 1.08, 0.39, 0.11, 0.21, 0.32, 0.25, 0.0, 0.11, 0.68, 0.39, 0.26, 0.25], "other_optical_frequencies_cm-1": [90, 185, 233, 276, 300, 388, 436, 448, 511, 522, 635, 898, 951, 1034, 1143], "highest_polar_longitudinal_frequency_cm-1": 1159}, "ground_state": {"method": "r²SCAN+U", "program": "dft", "energy_above_hull_meV_per_atom": 16, "magnetic_order": "antiferromagnetic"}, "notes_on_the_results": {"notes": ["Of the 5.43 that the ions add to the mean permittivity, 1.08 comes from the vibration at 332 cm⁻¹ (kinetic energy 52% Mn and 47% O), 0.72 from that at 177 cm⁻¹ (60% Ag and 28% O) and 0.68 from that at 867 cm⁻¹ (62% O and 38% P). The lowest vibration that adds 0.1 or more is at 71 cm⁻¹ (69% Ag, 15% O and 10% Mn), and adds 0.44. The polar vibrations' mean frequency, weighted by what each adds and taken over inverse squares, is 199 cm⁻¹.", "The lowest optical vibration's kinetic energy is 69% Ag, 15% O and 10% Mn, and the highest one's 60% O and 40% P.", "Where the gap without exact exchange is narrow or closed, as it is here, HSE06's electronic permittivity can be far off.", "The structure's symmetry forbids piezoelectricity.", "A comparison in PBEsol, with a U of 5 eV on Ag and 3.9 eV on Mn, on the crystal relaxed again, gave no result. In PBEsol+U the least direct gap is only 0.18 eV, under our limit of 0.3 eV, below which the response to a field may not be converged. That relaxation, and any run in PBEsol with phonons or Berry phases, count in this record's times, but not in its values.", "The remaining notes are on the crystal's structure and ground state.", "The crystal has moments on Ag, which has no U, and in our tests on such compounds the gap in r²SCAN+U was typically a third of HSE06's."]}, "run_times": {"this_property": ["r²SCAN+U finite-difference Γ-point phonons with their ground state (24 atoms, 144 k-points, spin-polarised): 8.6 min on 16 vCPUs (AMD EPYC).", "r²SCAN+U single point with Berry-phase polarisation, 23 runs (24 atoms, 210 k-points, spin-polarised): 16 to 83 s each on 16 vCPUs, summing to 21 min.", "HSE06 single point (24 atoms, 32 k-points, spin-polarised): 5.3 min on 16 vCPUs (Intel Xeon).", "HSE06 DFPT permittivity and Born charges with their ground state (24 atoms, 32 k-points, further k-points of its own for the field's response, spin-polarised): 8.0 min on 32 vCPUs (AMD EPYC).", "PBEsol+U single point, 12 runs (24 atoms, spin-polarised): from 13 s (24 k-points, light settings) to 24 s (36 k-points) on 4 vCPUs (AMD EPYC), summing to 3.5 min.", "PBEsol+U single point, 2 runs (24 atoms, spin-polarised): 14 s (144 k-points) and 22 s (192 k-points) on 16 vCPUs (AMD EPYC).", "PBEsol+U search for the lowest filling of the orbitals, 2 runs (24 atoms, 12 k-points, spin-polarised, light settings): 10 s each on 4 vCPUs (AMD EPYC).", "PBEsol+U relaxation (24 atoms, 72 k-points, spin-polarised, 7 steps): 21 s on 16 vCPUs (AMD EPYC).", "PBEsol+U single point with band energies, 2 runs (24 atoms, 144 k-points, spin-polarised): 11 s (bands at 5 k-points) and 30 s (bands at 160 k-points) on 16 vCPUs (AMD EPYC).", "Together these used 14 vCPU-hours."]}}